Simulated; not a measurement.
{"formula": "K2Zr(AsO4)2", "space_group": "P-3", "property": "band gap", "method": {"name": "HSE06, without phonons or spin–orbit coupling, but for the values that name the coupling", "program": "dft"}, "notes": ["HSE06's band edges were sought on its k-mesh, at points where the ground state's bands lie at or near their edges, and where its own levels pointed to a narrower gap. So a place that symmetry doesn't fix is usually taken from those bands, and is only rough.", "Coordinates of k are in the reciprocal axes of the conventional cell."], "values": {"band_gap_eV": 6.2, "gap_type": "indirect", "valence_top_at": "near k = (0.34, 0.31, 0.09)", "conduction_bottom_at": "Γ", "least_direct_gap_eV": 6.24, "least_direct_gap_at": "Γ", "band_gap_with_spin_orbit_eV": 6.2}, "structure": {"cell": {"a": 5.281, "c": 9.32}, "sites": [["K", "2d", "1/3", "2/3", 0.3518], ["Zr", "1a", 0, 0, 0], ["As", "2d", "1/3", "2/3", 0.8084], ["O", "2d", "1/3", "2/3", 0.6304], ["O", "6g", 0.0546, 0.3447, 0.8687]], "relaxed_in": "r²SCAN", "starting_structure": "a calculated one, made by putting other elements into a structure from the Materials Project or the Crystallography Open Database and relaxing it with the learned potential PET-OMat"}, "ground_state": {"method": "r²SCAN", "program": "dft", "energy_above_hull_meV_per_atom": 0, "band_gap_eV": 5.06, "magnetic_order": "none"}, "notes_on_the_results": {"notes": ["Spin–orbit coupling doesn't change the gap in r²SCAN on this structure, and so is taken not to change HSE06's."], "on_the_method": {"known_error": "In our tests on 19 crystals other than halides to which it gave over 6 eV, HSE06 missed the measured gap, mostly an edge of absorption, by 0.65 eV on average, and was usually too narrow."}}, "run_times": {"this_property": ["HSE06 single point with band energies (13 atoms, 32 k-points, bands at 2 k-points): 9 s on 16 vCPUs (AMD EPYC).", "r²SCAN+SOC single point with band energies (13 atoms, 48 k-points, with a search for the band edges over many further k-points): 6 s on 16 vCPUs (AMD EPYC).", "Together these used 4.0 vCPU-minutes.", "Of these, the runs added for a study of the band edges with spin–orbit coupling (methods run: r²SCAN+SOC) used 96 vCPU-seconds.", "A calculation may also rest on runs that weren't added for it."]}}